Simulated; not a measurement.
{"formula": "H2Si2O3", "space_group": "R-3", "property": "relaxed structure and formation energy", "method": {"name": "r²SCAN+rVV10", "program": "dft", "known_error": "On molecular and organic crystals with hydrogen in our tests, none with a Hubbard U, it put 14 formation energies 0.1 eV per atom below their measured enthalpies, and made volumes 5% too small, on average. Its competing phases and elements may have used any of our builds. Put on one zero, their energies agreed within 0.13 meV per atom in nine of ten, but about one magnetic run in fifty ended in another state."}, "notes": ["DFT took every step of the relaxation. No distortion of lower symmetry was looked for, except any that an order of spins or orbitals brings, so the crystal may be unstable against one.", "The hull is built from a list of measured and predicted phases of these elements, in the same method. Most of those were relaxed by a learned potential and then loosely by DFT, which in a few left the potential's cell as it was.", "The formation energy leaves out zero-point energy, which matters with so much hydrogen.", "The cohesive energy is relative to free atoms, and not to free molecules.", "A label such as H1 counts that element's sites, in the structure's order.", "Our list of phases has no other structure of this formula, so none was compared.", "In a crystal of molecules, the gap in r²SCAN+rVV10 was typically 35 to 45% narrower than by G₀W₀ in our tests."], "values": {"formation_energy_eV_per_atom": -1.93, "energy_above_hull_meV_per_atom": 35, "cohesive_energy_eV_per_atom": 5.2, "band_gap_eV": 6.82, "gap_is_direct": false, "least_direct_gap_eV": 6.95, "density_g_per_cm3": 2.09, "volume_Å3_per_atom": 12.08, "magnetic_order": "none", "dimensions_of_bonding": 0, "is_polar": false, "nearest_neighbours_Å": {"H–Si": 1.46, "Si–O": 1.62}, "neighbours": {"H1": "1 Si at 1.46 Å", "H2": "1 Si at 1.46 Å", "Si1": "1 H at 1.46 Å and 3 O at 1.62 Å [SiHO₃ tetrahedron]", "Si2": "1 H at 1.46 Å and 3 O at 1.62 Å [SiHO₃ tetrahedron]", "O1": "2 Si at 1.62 Å (147° apart)", "O2": "2 Si at 1.62 Å (147° apart)"}, "shortest_distances_of_other_pairs_Å": {"Si–Si": 3.11}, "lowest_mixture_of_other_formulas": [{"formula": "SiO2", "space_group": "P3_221", "share_of_atoms": 0.643, "formation_energy_eV_per_atom": -3.055, "structure_is_from": "the Materials Project"}, {"formula": "H2", "space_group": "I4/mmm", "share_of_atoms": 0.286, "formation_energy_eV_per_atom": -0.004, "structure_is_from": "the Materials Project"}, {"formula": "Si", "share_of_atoms": 0.071}], "energy_above_that_mixture_meV_per_atom": 35}, "measured": ["Measured at 29 K: a = 9.053 Å and c = 15.149 Å (Törnroos, Acta Crystallographica C, 1994; COD 2010158). The relaxed volume is 5.7% smaller. In the measured cell, the relaxed fractional coordinates put every atom within 0.10 Å of its measured place.", "Measured: density 1.88 g/cm³ (293 K).", "Measured: volume 13.20 Å³/atom (diffraction).", "Measured: volume 12.80 Å³/atom (29 K, diffraction).", "Measured: volume 12.79 Å³/atom (100 K, diffraction)."], "structure": {"cell": {"a": 8.898, "c": 14.793}, "sites": [["H", "6c", 0, 0, 0.2189], ["H", "18f", 0.0061, 0.1662, 0.0734], ["Si", "6c", 0, 0, 0.3174], ["Si", "18f", 0.0092, 0.5553, 0.2275], ["O", "18f", 0.0081, 0.4135, 0.158], ["O", "18f", 0.0856, 0.8875, 0.6459]], "relaxed_in": "r²SCAN+rVV10", "before_relaxation": {"source": "a measured one from the Crystallography Open Database", "space_group": "R-3", "cell": {"a": 9.053, "c": 15.149}, "sites": [["H", "6c", 0, 0, 0.2252], ["H", "18f", 0.0115, 0.1733, 0.0755], ["Si", "6c", 0, 0, 0.3215], ["Si", "18f", 0.0138, 0.5561, 0.2263], ["O", "18f", 0.0134, 0.4157, 0.1595], ["O", "18f", 0.0824, 0.8877, 0.6426]]}}, "notes_on_the_results": {"notes": ["Its volume ends 6% smaller than in the measured structure from which it began. The calculation leaves out thermal and zero-point expansion.", "Through its 1 H and 3 O, each Si shares corners with 3 Si (Si–O–Si 147°).", "The strongest bonds, judged by their lengths, form separate H₈Si₈O₁₂ groups, and the shortest contact between those is H–H at 2.52 Å. Between atoms other than H it is O–O at 3.35 Å.", "Started from a learned potential's guess instead, DFT ends with 28 of the 28 atoms over 0.15 Å from the places that are given, by up to 0.93 Å for H, in a cell that is strained by up to 20%. That is 17 meV higher for all 28 atoms together, though on another k-mesh.", "The formation energy is relative to H₂ molecules, diamond Si and O₂ molecules.", "No moments survive from a start with parallel spins.", "The band gap is indirect, from the zone-boundary point k = (0, 0, 1.5) to Γ. The least direct gap lies at Γ. Here k is in the reciprocal axes of the conventional cell."]}, "run_times": {"relaxation_and_ground_state": ["r²SCAN+rVV10 single point, 2 runs (28 atoms, 32 k-points, spin-polarised): 5 to 7 s each on 16 vCPUs (AMD EPYC).", "r²SCAN+rVV10 relaxation, 6 runs (28 atoms): from 7 s (3×3×3 k-mesh, 3 steps) to 17 s (32 k-points, 12 steps) on 16 vCPUs (AMD EPYC), summing to 59 s.", "r²SCAN+rVV10 single point with band energies, 3 runs (28 atoms, 32 k-points): from 5 s (bands at 15 k-points) to 7 s (bands at 52 k-points) on 16 vCPUs (AMD EPYC), summing to 18 s.", "Together these used 24 vCPU-minutes."]}}